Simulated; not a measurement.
{"formula": "FePd", "space_group": "P4/mmm", "property": "Raman spectrum", "method": {"name": "harmonic modes at Γ, from force constants by displacements in r²SCAN", "program": "The DFT code, with our own scripts for the modes and their symmetries", "known_error": "In our tests on 8 metals, half of 23 measured Raman lines were met within 2.1%, but three were 13 to 15% off."}, "notes": ["Scattering by magnons is left out.", "The k-points can move a metal's low modes far: in our tests a denser mesh raised one by half in one metal, and made a large imaginary one real in another.", "The remaining notes are on the crystal's structure and ground state.", "r²SCAN puts the magnetic metals Cr, Fe and Co too low in energy beside many of their compounds, so one that has been made can seem unstable, most of all where that element is among its competing phases.", "r²SCAN can give a metal moments that are too large, or that the real one lacks, and can choose the wrong order."], "structure": {"cell": {"a": 2.706, "c": 3.738}, "sites": [["Fe", "1a", 0, 0, 0], ["Pd", "1d", 0.5, 0.5, 0.5]], "relaxed_in": "r²SCAN", "starting_structure": "a calculated one from the Materials Project"}, "values": {"lines_allowed_by_symmetry": 0, "strongest_line_cm-1": null, "strongest_line_percent_of_area": null, "strongest_line_efficiency_1e-9_per_cm_per_sr": 0, "total_efficiency_1e-9_per_cm_per_sr": 0, "lines": [], "optical_modes_by_where_symmetry_allows_them": {"infrared": "A2u + Eu"}}, "ground_state": {"method": "r²SCAN", "program": "dft", "energy_above_hull_meV_per_atom": 3, "magnetic_order": "ferromagnetic"}, "notes_on_the_results": {"notes": ["There is no first-order Raman line. Weaker scattering by pairs of phonons isn't calculated.", "A separate calculation of its harmonic spectrum, by frozen waves, found no imaginary mode at its own wavevectors."]}, "run_times": {"this_property": ["r²SCAN finite-difference Γ-point phonons with their ground state (2 atoms, 6,936 k-points, spin-polarised): 59 s on 16 vCPUs (Intel Xeon)."]}}